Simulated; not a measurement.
{"material": "amorphous AlTaO₄ on 4H-SiC", "family": "amorphous insulators on GaN and silicon carbide", "design": {"channel": "4H-SiC", "host": "Al", "guest": "Ta", "share": 0.5, "nitrogen": 0}, "what": "one periodic stack of amorphous AlTaO₄ and 4H-SiC(0001), with two interfaces", "formula": "Al17Ta17C120H24O80Si120", "method": "Quenched from the melt with the learned potential PET-MAD, and partly relaxed in r²SCAN with the channel's inner planes held. The barriers use this stack's line-up, HSE06 edges for the channel, and dielectric-dependent PBE0 edges for the vibrating glass. The channel is two mirrored halves, whose backs are capped with hydrogen and face each other across a gap.", "check_against_measurements": {"summary": "Barriers for holes were compared with 18 photoemission values from three groups, mostly of simple oxides on GaN. A change of insulator within one group's values was 0.63 eV off, against 1.03 eV for predicting no change, but among the metal oxides alone it was hardly better than predicting no change. Barriers for electrons failed the same check (1.6 eV off, no better than no change), and oxynitrides, the interface's own dipole and the other properties are unchecked.", "properties": {"barrier for holes": {"bar": "missed, with an error in a change of 0.63 eV, where 0.5 was allowed and predicting no change gives 1.03", "least_change_taken_as_resolved": "0.65 eV"}}, "failed": {"barrier for electrons": "an error in a change of 1.63 eV, against a bar of 0.50 and 1.60 for predicting no change"}}, "known_limit": "Against 12 measured cases on GaN and SiC, ten of this method's conduction edges were within about 0.8 eV, as often high as low. MgO's was about 3 eV too low, and that of an oxide of Al and Ti 1.5 eV too high. So a change in the barrier for electrons between insulators was no better than predicting none.", "caveats": ["By our own rule, a cell is partly crystallised if its cations' strongest Bragg peak is over half a perfect crystal's. Glassy ones have 0.15 to 0.4 of it, and some lie between.", "The hybrid's gaps of these glasses can miss those of real films by about 2 eV either way. Silica's is 9.9 eV against a measured 8.9 (Afanas'ev and Stesmans, 2000), and MgO's barriers on GaN are 2.3 eV for holes and 0.1 for electrons, against a measured 1.2 and 2.8 (Supardan and colleagues, 2019)."], "against_photoemission": "This very pair wasn't compared. In the check's Al₂O₃ on 4H-SiC, the insulator's conduction edge over the channel's valence edge is 0.82 eV below one group's measured value, and the barrier for holes is 0.71 eV above one group's measured value. In the check's Al₂Hf₂O₇ on 4H-SiC, the insulator's conduction edge over the channel's valence edge is 0.24 eV below one group's measured value, and the barrier for holes is 1.01 eV above one group's measured value. This design may miss by another amount.", "quench_ps": 13.8, "partly_crystallised": false, "strongest_bragg_peak_of_the_cations": 0.347, "barriers_ev": {"electrons": 0.914, "holes": 2.31}, "r2scan_gap_at_one_k_point_ev": 2.862, "largest_force_left_ev_angstrom": 0.325, "structure_from_learned_potential": {"lattice_angstrom": [[9.228, 5.328, 0.0], [-9.228, 5.328, 0.0], [0.0, 0.0, 45.498]], "sites_fractional": [["Si", 0.9981, 0.5018, 0.5998], ["Si", 0.1675, 0.834, 0.6022], ["Si", 0.0007, 0.0031, 0.6013], ["Si", 0.1651, 0.3341, 0.6016], ["Si", 0.3286, 0.6638, 0.6033], ["Si", 0.3303, 0.1667, 0.602], ["Si", 0.499, 0.5087, 0.6041], ["Si", 0.6686, 0.8362, 0.6019], ["Si", 0.4958, 0.0017, 0.6038], ["Si", 0.6682, 0.3393, 0.6042], ["Si", 0.8356, 0.6754, 0.6032], ["Si", 0.8284, 0.1654, 0.6021], ["C", 0.1672, 0.6684, 0.5877], ["C", 0.333, 0.0013, 0.5885], ["C", 0.1656, 0.1678, 0.5873], ["C", 0.3316, 0.5017, 0.5884], ["C", 0.4982, 0.8343, 0.5901], ["C", 0.5001, 0.3381, 0.5908], ["C", 0.6676, 0.67, 0.5886], ["C", 0.8335, 0.0017, 0.588], ["C", 0.6625, 0.1693, 0.5894], ["C", 0.8309, 0.5046, 0.589], ["C", 0.0023, 0.8369, 0.5885], ["C", 0.9963, 0.3323, 0.5883], ["Si", 0.1674, 0.6672, 0.5467], ["Si", 0.3335, 0.0001, 0.5471], ["Si", 0.1664, 0.1666, 0.5466], ["Si", 0.3332, 0.5005, 0.5472], ["Si", 0.4993, 0.8333, 0.5477], ["Si", 0.5003, 0.3346, 0.548], ["Si", 0.6668, 0.6671, 0.5472], ["Si", 0.8335, 0.0002, 0.5468], ["Si", 0.6654, 0.1672, 0.5475], ["Si", 0.8321, 0.5008, 0.5472], ["Si", 0.0004, 0.8339, 0.547], ["Si", 0.9993, 0.3326, 0.5469], ["C", 0.1667, 0.5, 0.5333], ["C", 0.3333, 0.8333, 0.5333], ["C", 0.1667, 1.0, 0.5333], ["C", 0.3333, 0.3333, 0.5333], ["C", 0.5, 0.6667, 0.5333], ["C", 0.5, 0.1667, 0.5333], ["C", 0.6667, 0.5, 0.5333], ["C", 0.8333, 0.8333, 0.5333], ["C", 0.6667, 1.0, 0.5333], ["C", 0.8333, 0.3333, 0.5333], ["C", 0.0, 0.6667, 0.5333], ["C", 0.0, 0.1667, 0.5333], ["Si", 0.1667, 0.5, 0.4916], ["Si", 0.3333, 0.8333, 0.4916], ["Si", 0.1667, 1.0, 0.4916], ["Si", 0.3333, 0.3333, 0.4916], ["Si", 0.5, 0.6667, 0.4916], ["Si", 0.5, 0.1667, 0.4916], ["Si", 0.6667, 0.5, 0.4916], ["Si", 0.8333, 0.8333, 0.4916], ["Si", 0.6667, 1.0, 0.4916], ["Si", 0.8333, 0.3333, 0.4916], ["Si", 0.0, 0.6667, 0.4916], ["Si", 0.0, 0.1667, 0.4916], ["C", 0.1667, 0.6667, 0.4778], ["C", 0.3333, 0.0, 0.4778], ["C", 0.1667, 0.1667, 0.4778], ["C", 0.3333, 0.5, 0.4778], ["C", 0.5, 0.8333, 0.4778], ["C", 0.5, 0.3333, 0.4778], ["C", 0.6667, 0.6667, 0.4778], ["C", 0.8333, 0.0, 0.4778], ["C", 0.6667, 0.1667, 0.4778], ["C", 0.8333, 0.5, 0.4778], ["C", 0.0, 0.8333, 0.4778], ["C", 0.0, 0.3333, 0.4778], ["Si", 0.1667, 0.6667, 0.4363], ["Si", 0.3333, 0.0, 0.4363], ["Si", 0.1667, 0.1667, 0.4363], ["Si", 0.3333, 0.5, 0.4363], ["Si", 0.5, 0.8333, 0.4363], ["Si", 0.5, 0.3333, 0.4363], ["Si", 0.6667, 0.6667, 0.4363], ["Si", 0.8333, 0.0, 0.4363], ["Si", 0.6667, 0.1667, 0.4363], ["Si", 0.8333, 0.5, 0.4363], ["Si", 0.0, 0.8333, 0.4363], ["Si", 0.0, 0.3333, 0.4363], ["C", 1.0, 0.5, 0.4226], ["C", 0.1667, 0.8333, 0.4226], ["C", 0.0, 0.0, 0.4226], ["C", 0.1667, 0.3333, 0.4226], ["C", 0.3333, 0.6667, 0.4226], ["C", 0.3333, 0.1667, 0.4226], ["C", 0.5, 0.5, 0.4226], ["C", 0.6667, 0.8333, 0.4226], ["C", 0.5, 1.0, 0.4226], ["C", 0.6667, 0.3333, 0.4226], ["C", 0.8333, 0.6667, 0.4226], ["C", 0.8333, 0.1667, 0.4226], ["Si", 1.0, 0.5, 0.381], ["Si", 0.1667, 0.8333, 0.381], ["Si", 0.0, 0.0, 0.381], ["Si", 0.1667, 0.3333, 0.381], ["Si", 0.3333, 0.6667, 0.381], ["Si", 0.3333, 0.1667, 0.381], ["Si", 0.5, 0.5, 0.381], ["Si", 0.6667, 0.8333, 0.381], ["Si", 0.5, 1.0, 0.381], ["Si", 0.6667, 0.3333, 0.381], ["Si", 0.8333, 0.6667, 0.381], ["Si", 0.8333, 0.1667, 0.381], ["C", 0.1667, 0.6667, 0.3671], ["C", 0.3333, 0.0, 0.3671], ["C", 0.1667, 0.1667, 0.3671], ["C", 0.3333, 0.5, 0.3671], ["C", 0.5, 0.8333, 0.3671], ["C", 0.5, 0.3333, 0.3671], ["C", 0.6667, 0.6667, 0.3671], ["C", 0.8333, 0.0, 0.3671], ["C", 0.6667, 0.1667, 0.3671], ["C", 0.8333, 0.5, 0.3671], ["C", 0.0, 0.8333, 0.3671], ["C", 0.0, 0.3333, 0.3671], ["H", 0.1667, 0.6667, 0.3436], ["H", 0.3333, 0.0, 0.3436], ["H", 0.1667, 0.1667, 0.3436], ["H", 0.3333, 0.5, 0.3436], ["H", 0.5, 0.8333, 0.3436], ["H", 0.5, 0.3333, 0.3436], ["H", 0.6667, 0.6667, 0.3436], ["H", 0.8333, 0.0, 0.3436], ["H", 0.6667, 0.1667, 0.3436], ["H", 0.8333, 0.5, 0.3436], ["H", 0.0, 0.8333, 0.3436], ["H", 0.0, 0.3333, 0.3436], ["Si", 0.0021, 0.5093, 0.0001], ["Si", 0.166, 0.8358, 0.0017], ["Si", 0.9985, 0.9975, 0.9992], ["Si", 0.1629, 0.3348, 0.0009], ["Si", 0.3329, 0.6703, 0.0021], ["Si", 0.329, 0.1649, 0.999], ["Si", 0.4941, 0.5042, 0.9988], ["Si", 0.6666, 0.8359, 0.0004], ["Si", 0.5039, 0.0019, 0.9994], ["Si", 0.6679, 0.3371, 0.9989], ["Si", 0.8313, 0.6697, 0.0008], ["Si", 0.8296, 0.1683, 0.9986], ["C", 0.1667, 0.6705, 0.015], ["C", 0.3347, 0.0021, 0.0134], ["C", 0.1634, 0.1665, 0.013], ["C", 0.3298, 0.5008, 0.0147], ["C", 0.5012, 0.8347, 0.0145], ["C", 0.4971, 0.3354, 0.0115], ["C", 0.6639, 0.6674, 0.0134], ["C", 0.8345, 0.0023, 0.0134], ["C", 0.6661, 0.1707, 0.0139], ["C", 0.8336, 0.5042, 0.0139], ["C", 0.9986, 0.8341, 0.0145], ["C", 0.997, 0.3373, 0.0126], ["Si", 0.1663, 0.6671, 0.056], ["Si", 0.3342, 0.0008, 0.0551], ["Si", 0.1658, 0.1663, 0.0551], ["Si", 0.333, 0.5, 0.0557], ["Si", 0.5007, 0.8339, 0.0556], ["Si", 0.4994, 0.3335, 0.0544], ["Si", 0.6659, 0.6666, 0.0552], ["Si", 0.8337, 0.0006, 0.055], ["Si", 0.6666, 0.1675, 0.055], ["Si", 0.8335, 0.5005, 0.0554], ["Si", 0.9995, 0.8334, 0.0557], ["Si", 0.999, 0.334, 0.0549], ["C", 0.1667, 0.5, 0.0691], ["C", 0.3333, 0.8333, 0.0691], ["C", 0.1667, 1.0, 0.0691], ["C", 0.3333, 0.3333, 0.0691], ["C", 0.5, 0.6667, 0.0691], ["C", 0.5, 0.1667, 0.0691], ["C", 0.6667, 0.5, 0.0691], ["C", 0.8333, 0.8333, 0.0691], ["C", 0.6667, 1.0, 0.0691], ["C", 0.8333, 0.3333, 0.0691], ["C", 0.0, 0.6667, 0.0691], ["C", 0.0, 0.1667, 0.0691], ["Si", 0.1667, 0.5, 0.1107], ["Si", 0.3333, 0.8333, 0.1107], ["Si", 0.1667, 1.0, 0.1107], ["Si", 0.3333, 0.3333, 0.1107], ["Si", 0.5, 0.6667, 0.1107], ["Si", 0.5, 0.1667, 0.1107], ["Si", 0.6667, 0.5, 0.1107], ["Si", 0.8333, 0.8333, 0.1107], ["Si", 0.6667, 1.0, 0.1107], ["Si", 0.8333, 0.3333, 0.1107], ["Si", 0.0, 0.6667, 0.1107], ["Si", 0.0, 0.1667, 0.1107], ["C", 0.1667, 0.6667, 0.1245], ["C", 0.3333, 0.0, 0.1245], ["C", 0.1667, 0.1667, 0.1245], ["C", 0.3333, 0.5, 0.1245], ["C", 0.5, 0.8333, 0.1245], ["C", 0.5, 0.3333, 0.1245], ["C", 0.6667, 0.6667, 0.1245], ["C", 0.8333, 0.0, 0.1245], ["C", 0.6667, 0.1667, 0.1245], ["C", 0.8333, 0.5, 0.1245], ["C", 0.0, 0.8333, 0.1245], ["C", 0.0, 0.3333, 0.1245], ["Si", 0.1667, 0.6667, 0.166], ["Si", 0.3333, 0.0, 0.166], ["Si", 0.1667, 0.1667, 0.166], ["Si", 0.3333, 0.5, 0.166], ["Si", 0.5, 0.8333, 0.166], ["Si", 0.5, 0.3333, 0.166], ["Si", 0.6667, 0.6667, 0.166], ["Si", 0.8333, 0.0, 0.166], ["Si", 0.6667, 0.1667, 0.166], ["Si", 0.8333, 0.5, 0.166], ["Si", 0.0, 0.8333, 0.166], ["Si", 0.0, 0.3333, 0.166], ["C", 1.0, 0.5, 0.1797], ["C", 0.1667, 0.8333, 0.1797], ["C", 0.0, 0.0, 0.1797], ["C", 0.1667, 0.3333, 0.1797], ["C", 0.3333, 0.6667, 0.1797], ["C", 0.3333, 0.1667, 0.1797], ["C", 0.5, 0.5, 0.1797], ["C", 0.6667, 0.8333, 0.1797], ["C", 0.5, 1.0, 0.1797], ["C", 0.6667, 0.3333, 0.1797], ["C", 0.8333, 0.6667, 0.1797], ["C", 0.8333, 0.1667, 0.1797], ["Si", 1.0, 0.5, 0.2214], ["Si", 0.1667, 0.8333, 0.2214], ["Si", 0.0, 0.0, 0.2214], ["Si", 0.1667, 0.3333, 0.2214], ["Si", 0.3333, 0.6667, 0.2214], ["Si", 0.3333, 0.1667, 0.2214], ["Si", 0.5, 0.5, 0.2214], ["Si", 0.6667, 0.8333, 0.2214], ["Si", 0.5, 1.0, 0.2214], ["Si", 0.6667, 0.3333, 0.2214], ["Si", 0.8333, 0.6667, 0.2214], ["Si", 0.8333, 0.1667, 0.2214], ["C", 0.1667, 0.6667, 0.2352], ["C", 0.3333, 0.0, 0.2352], ["C", 0.1667, 0.1667, 0.2352], ["C", 0.3333, 0.5, 0.2352], ["C", 0.5, 0.8333, 0.2352], ["C", 0.5, 0.3333, 0.2352], ["C", 0.6667, 0.6667, 0.2352], ["C", 0.8333, 0.0, 0.2352], ["C", 0.6667, 0.1667, 0.2352], ["C", 0.8333, 0.5, 0.2352], ["C", 0.0, 0.8333, 0.2352], ["C", 0.0, 0.3333, 0.2352], ["H", 0.1667, 0.6667, 0.2587], ["H", 0.3333, 0.0, 0.2587], ["H", 0.1667, 0.1667, 0.2587], ["H", 0.3333, 0.5, 0.2587], ["H", 0.5, 0.8333, 0.2587], ["H", 0.5, 0.3333, 0.2587], ["H", 0.6667, 0.6667, 0.2587], ["H", 0.8333, 0.0, 0.2587], ["H", 0.6667, 0.1667, 0.2587], ["H", 0.8333, 0.5, 0.2587], ["H", 0.0, 0.8333, 0.2587], ["H", 0.0, 0.3333, 0.2587], ["Al", 0.9944, 0.7987, 0.8312], ["O", 0.8503, 0.7093, 0.6387], ["O", 0.8046, 0.9845, 0.9195], ["O", 0.178, 0.8272, 0.6381], ["O", 0.572, 0.9926, 0.911], ["Al", 0.5776, 0.5564, 0.7112], ["Ta", 0.4138, 0.9602, 0.8907], ["O", 0.8278, 0.6722, 0.9636], ["O", 0.3242, 0.3717, 0.9106], ["O", 0.3784, 0.3927, 0.7768], ["O", 0.3548, 0.1131, 0.9058], ["O", 0.4475, 0.8188, 0.7496], ["Ta", 0.5504, 0.4484, 0.8006], ["O", 0.5107, 0.5664, 0.8255], ["O", 0.3226, 0.0594, 0.6911], ["O", 0.117, 0.6108, 0.7361], ["Ta", 0.7944, 0.7374, 0.7646], ["O", 0.4092, 0.5215, 0.696], ["O", 0.4876, 0.0792, 0.8585], ["O", 0.5238, 0.8291, 0.6805], ["O", 0.7155, 0.839, 0.858], ["O", 0.136, 0.4655, 0.6855], ["O", 0.6854, 0.3541, 0.6411], ["O", 0.1645, 0.3425, 0.9646], ["O", 0.1831, 0.8963, 0.7485], ["Al", 0.1704, 0.1747, 0.6528], ["O", 0.2509, 0.7812, 0.6867], ["O", 0.353, 0.7864, 0.8706], ["O", 0.5389, 0.315, 0.8271], ["O", 0.1563, 0.3627, 0.7392], ["O", 0.1883, 0.1282, 0.7456], ["Al", 0.0662, 0.4645, 0.8074], ["Ta", 0.7683, 0.4879, 0.8756], ["Ta", 0.5602, 0.9326, 0.7832], ["O", 0.3609, 0.9002, 0.7928], ["Al", 0.6079, 0.7547, 0.8273], ["O", 0.196, 0.634, 0.7904], ["Ta", 0.1926, 0.9954, 0.9339], ["O", 0.1313, 0.5578, 0.8406], ["O", 0.6133, 0.4167, 0.6998], ["Al", 0.1886, 0.69, 0.9432], ["O", 0.4849, 0.9981, 0.6408], ["Al", 0.6172, 0.2082, 0.8359], ["O", 0.6802, 0.8406, 0.7913], ["O", 0.3005, 0.1408, 0.9633], ["Al", 0.8363, 0.5159, 0.9482], ["O", 0.8636, 0.5155, 0.9111], ["O", 0.917, 0.9273, 0.7524], ["Al", 0.4966, 0.6604, 0.6652], ["Al", 0.318, 0.9439, 0.6646], ["Al", 0.3879, 0.2824, 0.8879], ["O", 0.5214, 0.9941, 0.9646], ["Al", 0.0837, 0.9618, 0.7695], ["O", 0.2331, 0.8453, 0.9169], ["Ta", 0.2533, 0.771, 0.757], ["O", 0.6715, 0.1689, 0.6873], ["O", 0.8695, 0.6521, 0.7401], ["O", 0.682, 0.6971, 0.6856], ["O", 0.2133, 0.5686, 0.9197], ["O", 0.1652, 0.3194, 0.6368], ["Al", 0.9435, 0.5557, 0.7255], ["O", 0.9003, 0.3918, 0.7891], ["Ta", 0.2754, 0.75, 0.831], ["O", 0.9571, 0.1452, 0.8655], ["Ta", 0.0929, 0.1594, 0.8388], ["O", 0.0031, 0.5087, 0.6349], ["Ta", 0.6694, 0.0081, 0.6674], ["O", 0.3173, 0.6663, 0.9663], ["O", 0.1242, 0.099, 0.7982], ["O", 0.8238, 0.9958, 0.6838], ["O", 0.1729, 0.843, 0.8378], ["O", 0.8169, 0.1561, 0.9635], ["Ta", 0.1389, 0.6132, 0.6657], ["O", 0.016, 0.9018, 0.6931], ["O", 0.0085, 0.5446, 0.9634], ["O", 0.1634, 0.831, 0.9652], ["O", 0.9962, 0.9677, 0.9629], ["O", 0.6464, 0.1296, 0.8045], ["O", 0.7702, 0.3377, 0.8557], ["O", 0.1041, 0.3157, 0.8073], ["O", 0.7388, 0.5995, 0.7975], ["O", 0.0031, 0.9539, 0.8481], ["O", 0.0071, 0.0115, 0.6383], ["Ta", 0.3018, 0.4791, 0.939], ["O", 0.5006, 0.5386, 0.6388], ["Al", 0.2247, 0.3872, 0.7024], ["O", 0.4721, 0.5203, 0.9633], ["O", 0.6089, 0.6242, 0.7467], ["Ta", 0.7368, 0.2746, 0.7662], ["O", 0.3079, 0.1494, 0.6374], ["O", 0.8235, 0.7662, 0.9081], ["O", 0.1775, 0.2087, 0.6906], ["O", 0.4855, 0.817, 0.8225], ["O", 0.6803, 0.8446, 0.9638], ["Al", 0.1801, 0.0537, 0.7092], ["Ta", 0.8664, 0.9323, 0.8847], ["O", 0.9267, 0.542, 0.6859], ["Ta", 0.1882, 0.2738, 0.7704], ["O", 0.6914, 0.3635, 0.9637], ["Al", 0.676, 0.0103, 0.9435], ["O", 0.6011, 0.3303, 0.7704], ["O", 0.2666, 0.2375, 0.8574], ["O", 0.9812, 0.8107, 0.7934], ["O", 0.8006, 0.1432, 0.6372], ["O", 0.071, 0.0059, 0.9074], ["O", 0.6779, 0.8443, 0.6382], ["O", 0.814, 0.3674, 0.7287], ["Al", 0.826, 0.8393, 0.9434], ["O", 0.8661, 0.6523, 0.8522], ["Ta", 0.8599, 0.8467, 0.6688], ["Ta", 0.7327, 0.3665, 0.6816], ["O", 0.3161, 0.6513, 0.6402], ["O", 0.5732, 0.4094, 0.8844], ["O", 0.6767, 0.0806, 0.754]]}, "structure_after_r2scan": {"lattice_angstrom": [[9.228, 5.328, 0.0], [-9.228, 5.328, 0.0], [0.0, 0.0, 45.498]], "sites_fractional": [["Si", 0.9981, 0.5006, 0.6007], ["Si", 0.1689, 0.8354, 0.602], ["Si", 0.0021, 0.0023, 0.6008], ["Si", 0.1648, 0.3325, 0.6013], ["Si", 0.3275, 0.6608, 0.6021], ["Si", 0.3326, 0.1676, 0.6018], ["Si", 0.5, 0.5064, 0.6035], ["Si", 0.669, 0.8331, 0.6018], ["Si", 0.4961, 0.9981, 0.6037], ["Si", 0.6672, 0.3365, 0.6028], ["Si", 0.8373, 0.6739, 0.6026], ["Si", 0.8283, 0.1634, 0.6022], ["C", 0.1658, 0.6671, 0.5879], ["C", 0.3351, 0.0018, 0.5884], ["C", 0.1665, 0.1673, 0.5872], ["C", 0.3319, 0.4992, 0.5881], ["C", 0.4986, 0.8316, 0.5901], ["C", 0.5008, 0.3372, 0.59], ["C", 0.6685, 0.6681, 0.5884], ["C", 0.8337, 0.0003, 0.5882], ["C", 0.6629, 0.1666, 0.5894], ["C", 0.8321, 0.5031, 0.589], ["C", 0.003, 0.8364, 0.5881], ["C", 0.9962, 0.3316, 0.5886], ["Si", 0.1667, 0.6667, 0.5468], ["Si", 0.334, 0.0004, 0.5471], ["Si", 0.1665, 0.1665, 0.5465], ["Si", 0.3332, 0.4998, 0.547], ["Si", 0.4994, 0.8328, 0.5475], ["Si", 0.5003, 0.3343, 0.5477], ["Si", 0.667, 0.6667, 0.5471], ["Si", 0.8336, 1.0, 0.5468], ["Si", 0.6653, 0.1665, 0.5474], ["Si", 0.8327, 0.5007, 0.5471], ["Si", 0.0006, 0.8339, 0.5468], ["Si", 0.9991, 0.3326, 0.547], ["C", 0.1667, 0.5, 0.5333], ["C", 0.3333, 0.8333, 0.5333], ["C", 0.1667, 1.0, 0.5333], ["C", 0.3333, 0.3333, 0.5333], ["C", 0.5, 0.6667, 0.5333], ["C", 0.5, 0.1667, 0.5333], ["C", 0.6667, 0.5, 0.5333], ["C", 0.8333, 0.8333, 0.5333], ["C", 0.6667, 1.0, 0.5333], ["C", 0.8333, 0.3333, 0.5333], ["C", 0.0, 0.6667, 0.5333], ["C", 0.0, 0.1667, 0.5333], ["Si", 0.1667, 0.5, 0.4916], ["Si", 0.3333, 0.8333, 0.4916], ["Si", 0.1667, 1.0, 0.4916], ["Si", 0.3333, 0.3333, 0.4916], ["Si", 0.5, 0.6667, 0.4916], ["Si", 0.5, 0.1667, 0.4916], ["Si", 0.6667, 0.5, 0.4916], ["Si", 0.8333, 0.8333, 0.4916], ["Si", 0.6667, 1.0, 0.4916], ["Si", 0.8333, 0.3333, 0.4916], ["Si", 0.0, 0.6667, 0.4916], ["Si", 0.0, 0.1667, 0.4916], ["C", 0.1667, 0.6667, 0.4778], ["C", 0.3333, 0.0, 0.4778], ["C", 0.1667, 0.1667, 0.4778], ["C", 0.3333, 0.5, 0.4778], ["C", 0.5, 0.8333, 0.4778], ["C", 0.5, 0.3333, 0.4778], ["C", 0.6667, 0.6667, 0.4778], ["C", 0.8333, 0.0, 0.4778], ["C", 0.6667, 0.1667, 0.4778], ["C", 0.8333, 0.5, 0.4778], ["C", 0.0, 0.8333, 0.4778], ["C", 0.0, 0.3333, 0.4778], ["Si", 0.1667, 0.6667, 0.4363], ["Si", 0.3333, 0.0, 0.4363], ["Si", 0.1667, 0.1667, 0.4363], ["Si", 0.3333, 0.5, 0.4363], ["Si", 0.5, 0.8333, 0.4363], ["Si", 0.5, 0.3333, 0.4363], ["Si", 0.6667, 0.6667, 0.4363], ["Si", 0.8333, 0.0, 0.4363], ["Si", 0.6667, 0.1667, 0.4363], ["Si", 0.8333, 0.5, 0.4363], ["Si", 0.0, 0.8333, 0.4363], ["Si", 0.0, 0.3333, 0.4363], ["C", 1.0, 0.5, 0.4226], ["C", 0.1667, 0.8333, 0.4226], ["C", 0.0, 0.0, 0.4226], ["C", 0.1667, 0.3333, 0.4226], ["C", 0.3333, 0.6667, 0.4226], ["C", 0.3333, 0.1667, 0.4226], ["C", 0.5, 0.5, 0.4226], ["C", 0.6667, 0.8333, 0.4226], ["C", 0.5, 1.0, 0.4226], ["C", 0.6667, 0.3333, 0.4226], ["C", 0.8333, 0.6667, 0.4226], ["C", 0.8333, 0.1667, 0.4226], ["Si", 1.0, 0.5, 0.381], ["Si", 0.1667, 0.8333, 0.381], ["Si", 0.0, 0.0, 0.381], ["Si", 0.1667, 0.3333, 0.381], ["Si", 0.3333, 0.6667, 0.381], ["Si", 0.3333, 0.1667, 0.381], ["Si", 0.5, 0.5, 0.381], ["Si", 0.6667, 0.8333, 0.381], ["Si", 0.5, 1.0, 0.381], ["Si", 0.6667, 0.3333, 0.381], ["Si", 0.8333, 0.6667, 0.381], ["Si", 0.8333, 0.1667, 0.381], ["C", 0.1667, 0.6667, 0.3671], ["C", 0.3333, 0.0, 0.3671], ["C", 0.1667, 0.1667, 0.3671], ["C", 0.3333, 0.5, 0.3671], ["C", 0.5, 0.8333, 0.3671], ["C", 0.5, 0.3333, 0.3671], ["C", 0.6667, 0.6667, 0.3671], ["C", 0.8333, 0.0, 0.3671], ["C", 0.6667, 0.1667, 0.3671], ["C", 0.8333, 0.5, 0.3671], ["C", 0.0, 0.8333, 0.3671], ["C", 0.0, 0.3333, 0.3671], ["H", 0.1667, 0.6667, 0.3436], ["H", 0.3333, 0.0, 0.3436], ["H", 0.1667, 0.1667, 0.3436], ["H", 0.3333, 0.5, 0.3436], ["H", 0.5, 0.8333, 0.3436], ["H", 0.5, 0.3333, 0.3436], ["H", 0.6667, 0.6667, 0.3436], ["H", 0.8333, 0.0, 0.3436], ["H", 0.6667, 0.1667, 0.3436], ["H", 0.8333, 0.5, 0.3436], ["H", 0.0, 0.8333, 0.3436], ["H", 0.0, 0.3333, 0.3436], ["Si", 0.0011, 0.5046, 0.0005], ["Si", 0.1647, 0.8311, 0.0017], ["Si", 0.9993, 0.9953, 0.0001], ["Si", 0.1636, 0.3313, 0.0007], ["Si", 0.3322, 0.6665, 0.0016], ["Si", 0.3283, 0.1598, 0.9989], ["Si", 0.4939, 0.5012, 0.9989], ["Si", 0.667, 0.8319, 0.0009], ["Si", 0.5043, 0.9975, 0.9992], ["Si", 0.6669, 0.333, 0.999], ["Si", 0.83, 0.6649, 0.0014], ["Si", 0.8302, 0.1642, 0.9985], ["C", 0.1665, 0.6668, 0.015], ["C", 0.3346, 0.9981, 0.0132], ["C", 0.1645, 0.1641, 0.0132], ["C", 0.3295, 0.498, 0.0146], ["C", 0.5006, 0.8307, 0.0143], ["C", 0.4962, 0.3316, 0.0112], ["C", 0.6634, 0.6639, 0.0138], ["C", 0.8345, 0.9994, 0.0137], ["C", 0.6662, 0.1672, 0.0136], ["C", 0.8327, 0.5, 0.0142], ["C", 0.998, 0.8306, 0.0147], ["C", 0.9974, 0.3336, 0.0125], ["Si", 0.1665, 0.6666, 0.0559], ["Si", 0.3343, 0.0, 0.055], ["Si", 0.1661, 0.166, 0.0551], ["Si", 0.3328, 0.4996, 0.0556], ["Si", 0.5003, 0.833, 0.0555], ["Si", 0.499, 0.3327, 0.0543], ["Si", 0.6656, 0.6659, 0.0554], ["Si", 0.8337, 0.0001, 0.0551], ["Si", 0.6665, 0.1668, 0.0548], ["Si", 0.8333, 0.4999, 0.0555], ["Si", 0.9994, 0.8327, 0.0558], ["Si", 0.999, 0.3332, 0.0548], ["C", 0.1667, 0.5, 0.0691], ["C", 0.3333, 0.8333, 0.0691], ["C", 0.1667, 1.0, 0.0691], ["C", 0.3333, 0.3333, 0.0691], ["C", 0.5, 0.6667, 0.0691], ["C", 0.5, 0.1667, 0.0691], ["C", 0.6667, 0.5, 0.0691], ["C", 0.8333, 0.8333, 0.0691], ["C", 0.6667, 1.0, 0.0691], ["C", 0.8333, 0.3333, 0.0691], ["C", 0.0, 0.6667, 0.0691], ["C", 0.0, 0.1667, 0.0691], ["Si", 0.1667, 0.5, 0.1107], ["Si", 0.3333, 0.8333, 0.1107], ["Si", 0.1667, 1.0, 0.1107], ["Si", 0.3333, 0.3333, 0.1107], ["Si", 0.5, 0.6667, 0.1107], ["Si", 0.5, 0.1667, 0.1107], ["Si", 0.6667, 0.5, 0.1107], ["Si", 0.8333, 0.8333, 0.1107], ["Si", 0.6667, 1.0, 0.1107], ["Si", 0.8333, 0.3333, 0.1107], ["Si", 0.0, 0.6667, 0.1107], ["Si", 0.0, 0.1667, 0.1107], ["C", 0.1667, 0.6667, 0.1245], ["C", 0.3333, 0.0, 0.1245], ["C", 0.1667, 0.1667, 0.1245], ["C", 0.3333, 0.5, 0.1245], ["C", 0.5, 0.8333, 0.1245], ["C", 0.5, 0.3333, 0.1245], ["C", 0.6667, 0.6667, 0.1245], ["C", 0.8333, 0.0, 0.1245], ["C", 0.6667, 0.1667, 0.1245], ["C", 0.8333, 0.5, 0.1245], ["C", 0.0, 0.8333, 0.1245], ["C", 0.0, 0.3333, 0.1245], ["Si", 0.1667, 0.6667, 0.166], ["Si", 0.3333, 0.0, 0.166], ["Si", 0.1667, 0.1667, 0.166], ["Si", 0.3333, 0.5, 0.166], ["Si", 0.5, 0.8333, 0.166], ["Si", 0.5, 0.3333, 0.166], ["Si", 0.6667, 0.6667, 0.166], ["Si", 0.8333, 0.0, 0.166], ["Si", 0.6667, 0.1667, 0.166], ["Si", 0.8333, 0.5, 0.166], ["Si", 0.0, 0.8333, 0.166], ["Si", 0.0, 0.3333, 0.166], ["C", 1.0, 0.5, 0.1797], ["C", 0.1667, 0.8333, 0.1797], ["C", 0.0, 0.0, 0.1797], ["C", 0.1667, 0.3333, 0.1797], ["C", 0.3333, 0.6667, 0.1797], ["C", 0.3333, 0.1667, 0.1797], ["C", 0.5, 0.5, 0.1797], ["C", 0.6667, 0.8333, 0.1797], ["C", 0.5, 1.0, 0.1797], ["C", 0.6667, 0.3333, 0.1797], ["C", 0.8333, 0.6667, 0.1797], ["C", 0.8333, 0.1667, 0.1797], ["Si", 1.0, 0.5, 0.2214], ["Si", 0.1667, 0.8333, 0.2214], ["Si", 0.0, 0.0, 0.2214], ["Si", 0.1667, 0.3333, 0.2214], ["Si", 0.3333, 0.6667, 0.2214], ["Si", 0.3333, 0.1667, 0.2214], ["Si", 0.5, 0.5, 0.2214], ["Si", 0.6667, 0.8333, 0.2214], ["Si", 0.5, 1.0, 0.2214], ["Si", 0.6667, 0.3333, 0.2214], ["Si", 0.8333, 0.6667, 0.2214], ["Si", 0.8333, 0.1667, 0.2214], ["C", 0.1667, 0.6667, 0.2352], ["C", 0.3333, 0.0, 0.2352], ["C", 0.1667, 0.1667, 0.2352], ["C", 0.3333, 0.5, 0.2352], ["C", 0.5, 0.8333, 0.2352], ["C", 0.5, 0.3333, 0.2352], ["C", 0.6667, 0.6667, 0.2352], ["C", 0.8333, 0.0, 0.2352], ["C", 0.6667, 0.1667, 0.2352], ["C", 0.8333, 0.5, 0.2352], ["C", 0.0, 0.8333, 0.2352], ["C", 0.0, 0.3333, 0.2352], ["H", 0.1667, 0.6667, 0.2587], ["H", 0.3333, 0.0, 0.2587], ["H", 0.1667, 0.1667, 0.2587], ["H", 0.3333, 0.5, 0.2587], ["H", 0.5, 0.8333, 0.2587], ["H", 0.5, 0.3333, 0.2587], ["H", 0.6667, 0.6667, 0.2587], ["H", 0.8333, 0.0, 0.2587], ["H", 0.6667, 0.1667, 0.2587], ["H", 0.8333, 0.5, 0.2587], ["H", 0.0, 0.8333, 0.2587], ["H", 0.0, 0.3333, 0.2587], ["Al", 0.0092, 0.7482, 0.8358], ["O", 0.8571, 0.7063, 0.6383], ["O", 0.8039, 0.9575, 0.919], ["O", 0.1807, 0.8367, 0.6373], ["O", 0.586, 0.9917, 0.9115], ["Al", 0.6065, 0.5515, 0.7116], ["Ta", 0.4167, 0.9403, 0.8937], ["O", 0.8228, 0.6635, 0.9642], ["O", 0.3368, 0.3681, 0.911], ["O", 0.4264, 0.3427, 0.7814], ["O", 0.3631, 0.0945, 0.9089], ["O", 0.468, 0.7641, 0.7576], ["Ta", 0.5962, 0.3918, 0.8061], ["O", 0.5659, 0.5134, 0.8312], ["O", 0.3367, 0.0374, 0.6909], ["O", 0.1412, 0.5776, 0.7394], ["Ta", 0.8219, 0.7033, 0.7661], ["O", 0.4383, 0.5156, 0.6967], ["O", 0.4785, 0.0399, 0.859], ["O", 0.5278, 0.8157, 0.6806], ["O", 0.7566, 0.8022, 0.8623], ["O", 0.1567, 0.4428, 0.6885], ["O", 0.68, 0.3455, 0.6396], ["O", 0.1669, 0.3342, 0.9643], ["O", 0.2197, 0.8528, 0.7604], ["Al", 0.1755, 0.1786, 0.6523], ["O", 0.2346, 0.7491, 0.6855], ["O", 0.3758, 0.7591, 0.8778], ["O", 0.6406, 0.3045, 0.8367], ["O", 0.2222, 0.3498, 0.7431], ["O", 0.2123, 0.0881, 0.7459], ["Al", 0.0925, 0.4058, 0.8151], ["Ta", 0.7726, 0.4267, 0.8769], ["Ta", 0.5846, 0.8722, 0.7919], ["O", 0.3896, 0.839, 0.8026], ["Al", 0.6448, 0.6995, 0.8336], ["O", 0.2014, 0.574, 0.7967], ["Ta", 0.1852, 0.9844, 0.9344], ["O", 0.1793, 0.4935, 0.8477], ["O", 0.6358, 0.4072, 0.7014], ["Al", 0.179, 0.6756, 0.9431], ["O", 0.4874, 0.9847, 0.6409], ["Al", 0.6544, 0.1493, 0.8454], ["O", 0.71, 0.7835, 0.7977], ["O", 0.2977, 0.1281, 0.9631], ["Al", 0.8343, 0.5086, 0.9485], ["O", 0.8691, 0.504, 0.9121], ["O", 0.949, 0.8941, 0.7552], ["Al", 0.5293, 0.6572, 0.6666], ["Al", 0.3164, 0.916, 0.6645], ["Al", 0.4012, 0.2663, 0.8925], ["O", 0.5244, 0.9859, 0.9645], ["Al", 0.1105, 0.9202, 0.7733], ["O", 0.2256, 0.8294, 0.9167], ["Ta", 0.2738, 0.7151, 0.7653], ["O", 0.6778, 0.1575, 0.6891], ["O", 0.9005, 0.6253, 0.7399], ["O", 0.7021, 0.6923, 0.6855], ["O", 0.2008, 0.5496, 0.9202], ["O", 0.1598, 0.318, 0.6367], ["Al", 0.9604, 0.5069, 0.7305], ["O", 0.9142, 0.3188, 0.8034], ["Ta", 0.3011, 0.6909, 0.8392], ["O", 0.984, 0.1135, 0.8614], ["Ta", 0.1334, 0.1158, 0.8397], ["O", 0.9968, 0.5015, 0.6365], ["Ta", 0.6717, 0.9972, 0.6675], ["O", 0.3149, 0.6594, 0.9656], ["O", 0.174, 0.0617, 0.8003], ["O", 0.8291, 0.9884, 0.6836], ["O", 0.175, 0.7609, 0.8413], ["O", 0.8209, 0.1479, 0.9633], ["Ta", 0.1458, 0.5772, 0.6661], ["O", 0.0314, 0.8994, 0.6923], ["O", 0.0051, 0.5369, 0.964], ["O", 0.1578, 0.8206, 0.9654], ["O", 0.9997, 0.9669, 0.9638], ["O", 0.6741, 0.055, 0.8158], ["O", 0.7875, 0.2595, 0.8715], ["O", 0.1445, 0.2711, 0.8081], ["O", 0.7663, 0.5295, 0.7915], ["O", 0.0475, 0.9173, 0.8531], ["O", 0.0117, 0.0122, 0.6382], ["Ta", 0.3021, 0.4717, 0.9387], ["O", 0.5034, 0.5336, 0.6385], ["Al", 0.2592, 0.3808, 0.7053], ["O", 0.4729, 0.5174, 0.9634], ["O", 0.6413, 0.6178, 0.7465], ["Ta", 0.7647, 0.2132, 0.7759], ["O", 0.316, 0.1624, 0.6372], ["O", 0.9134, 0.7951, 0.9137], ["O", 0.1991, 0.203, 0.6907], ["O", 0.5043, 0.7363, 0.8293], ["O", 0.6851, 0.8388, 0.9643], ["Al", 0.1998, 0.0478, 0.7075], ["Ta", 0.904, 0.933, 0.8872], ["O", 0.9297, 0.4826, 0.6907], ["Ta", 0.2364, 0.2396, 0.7725], ["O", 0.6896, 0.357, 0.9638], ["Al", 0.6808, 0.9996, 0.9443], ["O", 0.6057, 0.2353, 0.7809], ["O", 0.3069, 0.2151, 0.8583], ["O", 0.9887, 0.775, 0.7985], ["O", 0.7993, 0.1378, 0.6376], ["O", 0.105, 0.0557, 0.9082], ["O", 0.6813, 0.8365, 0.6383], ["O", 0.8505, 0.3297, 0.7431], ["Al", 0.8358, 0.8322, 0.9452], ["O", 0.8719, 0.5899, 0.8521], ["Ta", 0.8778, 0.8483, 0.668], ["Ta", 0.7358, 0.3482, 0.6786], ["O", 0.3063, 0.6393, 0.6385], ["O", 0.5878, 0.3769, 0.8897], ["O", 0.7064, 0.0228, 0.7631]]}, "definitions": "The barrier for holes is the channel's valence edge less the insulator's, and that for electrons is the insulator's conduction edge less the channel's. By our own rule, the glass's valence edge passes over one filled level for every 20 anions, which in oxides usually puts it 0.2 to 0.7 eV under the highest, and with nitrogen can put it further. Its conduction edge passes over up to as many empty levels that are spread over fewer than ten atoms.", "run_times": ["r²SCAN and HSE06 on the channel's crystal (8 atoms): 8 s on 16 vCPUs (Intel Xeon).", "melt, quench and vibrations of the glass with PET-MAD, 6 runs (108 atoms): 1,697 to 1,790 s each on 4 vCPUs (AMD EPYC).", "r²SCAN relaxation of the glass in the DFT code, 6 runs (108 atoms): 125 to 575 s each on 16 vCPUs (AMD EPYC).", "levels of the glass in the DFT code, once with HSE06 and twice with dielectric-dependent PBE0, 6 runs (108 atoms): 189 to 618 s each on 16 vCPUs (AMD EPYC, Intel Xeon).", "melt and quench of the insulator on the channel with PET-MAD, 10 runs (282 atoms): 605 to 2,704 s each on 16 vCPUs (AMD EPYC, Intel Xeon).", "r²SCAN relaxation of the stack in the DFT code, 10 runs (378 atoms): 206 to 705 s each on 16 vCPUs (AMD EPYC, Intel Xeon)."]}